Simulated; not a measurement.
{"formula": "Y2Ga3Al3", "space_group": "Pmmm", "property": "relaxed structure and formation energy", "method": {"name": "r²SCAN", "program": "dft", "known_error": "On alloys and other crystals with few anions or none in our tests, it missed measured formation enthalpies by 0.05 eV per atom and volumes by 1.5% on average. Its competing phases and elements may have used any of our builds. Put on one zero, their energies agreed within 0.13 meV per atom in nine of ten, but about one magnetic run in fifty ended in another state."}, "notes": ["A learned potential took the relaxation's first steps, and DFT finished it. No distortion of lower symmetry was looked for, except any that an order of spins or orbitals brings, so the crystal may be unstable against one.", "The hull is built from a list of measured and predicted phases of these elements, in the same method. Most of those were relaxed by a learned potential and then loosely by DFT, which in a few left the potential's cell as it was.", "In our tests the cohesive energies of 22 transition metals missed by 0.4 eV per atom on average, and a compound carries its elements' errors in proportion.", "The states at the Fermi level are averaged over about 0.1 eV.", "A label such as Ga1 counts that element's sites, in the structure's order.", "The formation energy is relative to hcp Y (ferromagnetic in r²SCAN, unlike the real metal; the moments lower that metal by about 40 meV per Y atom), α-Ga and fcc Al.", "Our list of phases has no other structure of this formula, so none was compared."], "values": {"formation_energy_eV_per_atom": -0.48, "energy_above_hull_meV_per_atom": 72, "cohesive_energy_eV_per_atom": 3.92, "band_gap_eV": 0.0, "states_at_fermi_level_per_eV_per_atom": 0.37, "unenhanced_sommerfeld_coefficient_mJ_per_K2_per_mol_of_atoms": 0.87, "density_g_per_cm3": 5.1, "volume_Å3_per_atom": 19.04, "magnetic_order": "none", "dimensions_of_bonding": 3, "is_polar": false, "nearest_neighbours_Å": {"Al–Al": 2.96, "Ga–Al": 2.97, "Y–Ga": 2.97}, "neighbours": {"Y": "6 Ga (2 at 2.97, 2 at 2.98 and 2 at 3.00 Å) and 6 Al at 3.01 Å [cuboctahedron]", "Ga1": "4 Y at 2.97 Å, 4 Ga at 3.01 Å and 4 Al at 3.02 Å [cuboctahedron]", "Ga2": "8 Al (4 at 2.97 and 4 at 3.01 Å) and 4 Y at 3.00 Å [cuboctahedron]", "Ga3": "4 Y at 2.98 Å, 4 Al at 3.01 Å and 4 Ga at 3.01 Å [cuboctahedron]", "Al1": "4 Al at 2.96 Å, 4 Ga at 3.01 Å and 4 Y at 3.01 Å [cuboctahedron]", "Al2": "2 Al at 2.96 Å, 6 Ga (2 at 2.97, 2 at 3.01 and 2 at 3.02 Å) and 4 Y at 3.01 Å [cuboctahedron]"}, "lowest_mixture_of_other_formulas": [{"formula": "YGa2", "space_group": "P6/mmm", "share_of_atoms": 0.562, "formation_energy_eV_per_atom": -0.773, "structure_is_from": "the Materials Project"}, {"formula": "YAl3", "space_group": "P6_3/mmc", "share_of_atoms": 0.25, "formation_energy_eV_per_atom": -0.468, "structure_is_from": "the Materials Project"}, {"formula": "Al", "share_of_atoms": 0.188}], "energy_above_that_mixture_meV_per_atom": 72}, "structure": {"cell": {"a": 4.248, "b": 4.268, "c": 8.4}, "sites": [["Y", "2q", 0, 0, 0.2471], ["Ga", "1b", 0.5, 0, 0], ["Ga", "1d", 0.5, 0, 0.5], ["Ga", "1e", 0, 0.5, 0], ["Al", "1g", 0, 0.5, 0.5], ["Al", "2t", 0.5, 0.5, 0.2538]], "relaxed_in": "r²SCAN", "before_relaxation": {"source": "a calculated one from the Alexandria database", "space_group": "Pmmm", "cell": {"a": 4.282, "b": 4.303, "c": 8.447}, "sites": [["Y", "2q", 0, 0, 0.2472], ["Ga", "1b", 0.5, 0, 0], ["Ga", "1d", 0.5, 0, 0.5], ["Ga", "1e", 0, 0.5, 0], ["Al", "1g", 0, 0.5, 0.5], ["Al", "2t", 0.5, 0.5, 0.2536]]}}, "notes_on_the_results": {"notes": ["The relaxed crystal is itself among the listed phases, one from Alexandria.", "No lower state came from starting with parallel or opposed spins."]}, "run_times": {"relaxation_and_ground_state": ["The learned potential PET-MAD, first guess at the structure, which DFT may not use (8 atoms): 13 s on 4 vCPUs (AMD EPYC).", "r²SCAN single point, 8 runs (8 atoms): from 8 s (216 k-points, light settings) to 19 s (216 k-points, spin-polarised, light settings) on 4 vCPUs (AMD EPYC), summing to 1.8 min.", "r²SCAN single point, 4 runs (16 atoms, spin-polarised, light settings): from 7 s (112 k-points) to 9 s (108 k-points) on 16 vCPUs (AMD EPYC), summing to 32 s.", "r²SCAN relaxation, 2 runs (8 atoms): 8 s (600 k-points, 3 steps) and 10 s (280 k-points, 4 steps) on 16 vCPUs (AMD EPYC).", "r²SCAN single point with band energies (8 atoms, 294 k-points, bands at 275 k-points): 7 s on 16 vCPUs (AMD EPYC).", "Together these used 23 vCPU-minutes."]}}